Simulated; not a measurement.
{"formula": "BaYAgSe3", "space_group": "Cmcm", "property": "self-trapping of a carrier as a small polaron", "of": {"carrier": "electron"}, "method": {"name": "r²SCAN+rVV10 supercell at one k-point, searched from several distortions in PBEsol, with the carrier's self-interaction avoided by taking its energy from an orbital of the distorted, neutral cell and its forces from a run with a twentieth of it", "program": "VASP 6.6.1, with our DFT code for the permittivities", "known_error": "In 34 cases in oxides and halides, of which only three were free holes, it agreed with measurement on whether a carrier traps itself."}, "notes": ["A starting distortion around a single atom was calculated for Y and Ba, and for no other element.", "Only a few of the crystal's bonds and sites were distorted, so a trap elsewhere isn't ruled out.", "The remaining notes are on the crystal's structure and ground state.", "r²SCAN+rVV10 puts Cu's and Ag's filled d levels too high, so such a compound's gap is typically 0.6 to 1.1 eV too narrow, and can close."], "values": {"trapping_energy_eV": 0.0}, "structure": {"cell": {"a": 4.253, "b": 14.098, "c": 10.678}, "sites": [["Ag", "4c", 0, 0.4682, 0.25], ["Ba", "4c", 0, 0.7503, 0.25], ["Y", "4a", 0, 0, 0], ["Se", "4c", 0, 0.0787, 0.25], ["Se", "8f", 0, 0.3629, 0.0494]], "relaxed_in": "r²SCAN+rVV10", "starting_structure": "a measured one from the Crystallography Open Database"}, "ground_state": {"method": "r²SCAN+rVV10", "program": "our DFT code", "energy_above_hull_meV_per_atom": 0, "magnetic_order": "none"}, "notes_on_the_results": {"notes": ["The supercell has 48 atoms, and its images lie 9.5 Å apart. In that cell, at one mean-value k-point, away from Γ, VASP relaxed three starting distortions with PBEsol, in which none bound the electron, and then the likeliest of them with r²SCAN+rVV10. In r²SCAN+rVV10, at that k-point, the undistorted cell's lowest empty orbital is 58% on Y, 23% on Ba, 13% on Se and 6% on Ag, counting only what lies within spheres about the atoms, which would miss much of it if it is s-like.", "No self-trapped electron was found. From the likeliest starting structure it spread too far to count as localised in both functionals, even when the forces that it exerts on the atoms were artificially increased. So the trapping energy is given as 0. A large polaron, wider than the cell, isn't ruled out."]}, "run_times": {"this_property": ["Our DFT code, r²SCAN single point, 2 runs (12 atoms): 15 s (48 k-points) and 25 s (144 k-points) on 4 vCPUs (AMD EPYC).", "Our DFT code, r²SCAN single point with band energies (12 atoms, 48 k-points, bands at 52 k-points): 10 s on 16 vCPUs (AMD EPYC).", "Our DFT code, r²SCAN single point with band energies (12 atoms, 48 k-points, bands at 8 k-points): 11 s on 4 vCPUs (AMD EPYC).", "Our DFT code, r²SCAN DFPT Γ-point phonons, permittivity and Born charges with their ground state (12 atoms, 81 k-points, further k-points of its own for the field's response): 76 s on 16 vCPUs (AMD EPYC)."]}}